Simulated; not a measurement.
{"formula": "NdEr3S6", "space_group": "P2_1/m", "property": "large polarons", "method": {"name": "r²SCAN, by Fröhlich's model and Feynman's solution of it, from the band masses, the Born charges and the vibrations at Γ", "program": "our DFT code", "known_error": "In our tests on six simple semiconductors and halides, the electrons' coupling lay within 20% of the value that follows from measurements in five (listed by Devreese, arXiv:cond-mat/0004497) and was half of it in CuCl (whose measured phonon we took from memory), and holes, edges of d or f bands and compounds of Pb, Bi or Po weren't tested; none of those tests used our PAW files with 4f in the core."}, "notes": ["With 4f held in the core, the band edges are those of the other electrons, and the real crystal may have a 4f level between them.", "Masses are in electron masses, at the polar phonons' energy from each band edge, and α is the Fröhlich coupling. The model leaves out short-range forces, which can trap a carrier whatever its α.", "The remaining notes are on the crystal's structure and ground state.", "Nd and Er are calculated as trivalent, with their 4f electrons held in the core, so those moments and levels are left out. Their PAW files are pslibrary's, regenerated with an added f projector that was set by agreement with VASP.", "The gap in r²SCAN is typically 20 to 30% too narrow, by our tests."], "caution": "Some of these results are doubtful; see the notes after them.", "structure": {"cell": {"a": 10.992, "b": 3.952, "c": 11.262, "beta": 108.85}, "sites": [["Nd", "2e", 0.0492, 0.25, 0.1952], ["Er", "2e", 0.1614, 0.25, 0.5868], ["Er", "2e", 0.4412, 0.25, 0.3328], ["Er", "2e", 0.6801, 0.25, 0.0019], ["S", "2e", 0.1186, 0.25, 0.9635], ["S", "2e", 0.3944, 0.25, 0.5584], ["S", "2e", 0.4777, 0.25, 0.1117], ["S", "2e", 0.7343, 0.25, 0.7719], ["S", "2e", 0.8027, 0.25, 0.2513], ["S", "2e", 0.9182, 0.25, 0.5932]], "relaxed_in": "r²SCAN", "starting_structure": "a calculated one from the Materials Project"}, "values": {"electron_frohlich_coupling": 1.53, "electron_polaron_binding_meV": 58, "electron_polaron_mass_m_e": 0.95, "hole_frohlich_coupling": 1.64, "hole_polaron_binding_meV": 63, "hole_polaron_mass_m_e": 1.0, "mean_longitudinal_polar_phonon_meV": 37}, "ground_state": {"method": "r²SCAN", "program": "our DFT code", "energy_above_hull_meV_per_atom": 0, "magnetic_order_without_4f_moments": "none"}, "notes_on_the_results": {"notes": ["ε∞ is 6.35 and ε₀ is 15.5, and 1/ε∞ − 1/ε₀, as a mean over directions, is 0.0927. The longitudinal polar modes that screen most lie between 36 and 43 meV.", "Electrons, at Γ: the conductivity mass is 0.69, and α uses ⟨√m⟩² = 0.75. Summed over the polar modes, α is 1.53, and with a mean phonon of 37 meV the length √(ħ/2mω) is 11.7 Å. The polaron is bound by 58.4 meV, and its mass is 0.95. With the band's anisotropy, the coupling is taken to add to the polaron's mass as α = 1.72 would in a round band. By direction and band, the masses run from about 0.39 to 1.4 or more, so one mass stands for them only roughly.", "Holes, at Γ: the conductivity mass is 0.67, and α uses ⟨√m⟩² = 0.84. Summed over the polar modes, α is 1.64, and with a mean phonon of 37 meV the length √(ħ/2mω) is 11.0 Å. The polaron is bound by 62.6 meV, and its mass is 1.0. With the band's anisotropy, the coupling is taken to add to the polaron's mass as α = 2.14 would in a round band. By direction and band, the masses run from about 0.28 to 2.0 or more, so one mass stands for them only roughly.", "With so narrow a calculated gap, ε∞ and a light band's mass can be far off, and the polarons' values with them."]}, "run_times": {"this_property": ["Our DFT code, r²SCAN DFPT Γ-point phonons, permittivity and Born charges with their ground state (20 atoms, 48 k-points, 336-point k-mesh for the field's response in a reduced basis): 34 min on 16 vCPUs (Intel Xeon).", "Our DFT code, r²SCAN single point with band energies (20 atoms, 24 k-points, bands at 105 k-points): 23 s on 16 vCPUs (Intel Xeon).", "Together these used 9.3 vCPU-hours."]}}